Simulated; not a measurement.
{"material": "amorphous SiO₂/largely crystalline HfO₂ with an oxide layer of 75% Ce and 25% Eu", "family": "dipole layers between amorphous silica and largely crystalline hafnia", "design": {"dopant": "Eu", "codopant": "Ce", "share": 75}, "added_cations_1e14_per_cm2": {"Ce": 5.44, "Eu": 1.81}, "method": "Learned potentials made this structure. NEP89 quenched the two films, and PET-MAD relaxed them, and then, with every mass set to 25 u, melted the middle of the stack at 5000 K, held it at 3200 K for 4.5 ps, cooled it to 1400 K in 9 ps and then to 100 K, and relaxed it. r²SCAN in VASP at 420 eV (PAW, Γ point, dipole correction) then relaxed it for up to 12 steps, towards 0.12 eV/Å. Atoms tagged 0 stayed where the potentials put them, and those tagged 2 moved as one body. A threshold shift is the vacuum step of a blank, which is the same stack with a layer of HfO₂, less this stack's. The learned potential is poor for open 4f shells, so it melted Y in place of Eu, and only the DFT relaxation tells the two apart. There Eu is trivalent, with its 4f electrons held in the core, so their levels are left out of the gap. Our DFT code has no PAW file of Eu, Gd or Yb with 4f in the core, so VASP calculated these cells. The undoped ones are our DFT code's.", "check_against_measurements": "This method missed its check: for six elements, differences between mean shifts were 0.32 V off, where 0.25 was allowed and predicting no change gives 0.44. That supports a large change's direction, and not its size. The other quantities are unchecked. No measured shift was compared for Ce. No measured shift was compared for Eu.", "limits": "There is no silicon channel, gate metal or fixed charge, and the layer was put at the interface by hand. The potentials have no explicit long-range electrostatics. PET-MAD's energies favour large dipoles more than r²SCAN's do, so it probably exaggerates differences between layers. The slab's free faces can set its gap. The melt's height is fixed by an assumed volume for each oxide, which the added thickness mostly repeats.", "note": "This is one small glass. Its step scatters from glass to glass by 0.6 to 1.2 V, depending on the layer, so only the mean of many is a prediction. A state's shares are of its weight inside VASP's PAW spheres, and another division would give other shares.", "zero_of_the_shifts": "The blank only adds HfO₂ to HfO₂, which should shift nothing, yet its vacuum step lies 0.26 ± 0.05 V from that of the stack with no layer, for an unknown cause. So the zero of these shifts is unsure by about that much, and those from the blank were mostly more negative than the measured ones.", "threshold_shift_of_all_cells_V": {"mean": -0.483, "standard_error": 0.062, "cells": 123, "mean_from_the_stack_with_no_layer": -0.203}, "r2SCAN": {"vacuum_step_hafnia_less_silica_eV": -0.87, "slab_gap_eV": 1.381, "highest_filled_state_shares": {"Si": 0.0, "O": 0.91, "Hf": 0.06, "Ce": 0.03, "Eu": 0.0}, "lowest_empty_state_shares": {"Si": 0.0, "O": 0.01, "Hf": 0.0, "Ce": 0.99, "Eu": 0.0}, "threshold_shift_V": -0.091, "largest_force_left_eV_per_angstrom": 0.138, "dopants": {"Ce": {"effective_coordination_number": 5.08, "oxygen_bond_angstrom": 2.238, "share_of_its_oxygens_on_Si": 0.16, "share_of_its_oxygens_on_Hf": 0.72}, "Eu": {"effective_coordination_number": 3.97, "oxygen_bond_angstrom": 2.218, "share_of_its_oxygens_on_Si": 0.5, "share_of_its_oxygens_on_Hf": 0.38}}, "Si_O_Si_bridges": 43, "oxygens_on_one_Si": 10, "O_O_bonds": 0}, "structure_from_the_learned_potentials": {"cell_angstrom": [10.5, 10.5, 29.0], "elements": "Si O Si O O Si Si O Si O O O O Si O Si O O O O Si O Si O O Si Si Si O O O O Si O O Si O O O Si O O O Si O Si O O O O O O O Si Si O O O O O O O Si Si Si O Si O O Si O O Hf Hf Hf Hf Hf O O O Hf Hf O Hf Hf O O O O O O Hf O O O O O O Hf Hf O Hf O O O O O O Hf O O O Hf O Hf O Hf Hf O O O O O Hf O Hf O O O O O Hf Hf O Hf Hf O O O O O O O O O Ce Eu Ce O O O Ce Ce O O O Eu O Ce O O O O O O O Ce", "tags": "11110010100100000000010111100001010100101010001010110011000111111111001122212222211122112112121211111212111212122212112122121212122112212111212211111111111111111111111", "positions_angstrom": [[7.292, 4.833, 8.992], [5.021, 5.588, 12.264], [3.387, 0.712, 13.411], [8.82, 2.716, 17.871], [0.617, 8.298, 5.59], [5.634, 7.336, 8.27], [5.925, 4.462, 11.613], [6.863, 6.361, 8.72], [10.414, 7.384, 10.566], [8.092, 10.269, 7.666], [0.619, 5.64, 5.725], [5.047, 7.838, 9.677], [3.835, 1.949, 5.099], [0.667, 4.243, 6.556], [4.625, 6.351, 7.444], [8.202, 0.136, 6.072], [4.425, 3.103, 7.341], [7.179, 9.641, 5.26], [0.771, 4.534, 8.154], [8.822, 2.155, 8.3], [4.677, 1.736, 8.179], [6.098, 4.284, 9.993], [8.435, 2.931, 6.933], [2.677, 8.691, 9.125], [5.592, 2.95, 12.133], [9.919, 4.824, 14.385], [3.147, 0.911, 10.5], [1.352, 7.004, 6.186], [7.817, 1.752, 5.949], [5.42, 7.312, 5.098], [9.778, 3.491, 6.233], [0.342, 8.926, 10.233], [3.579, 0.453, 5.742], [8.859, 2.627, 11.505], [2.006, 3.444, 6.123], [3.777, 8.604, 10.325], [9.753, 10.49, 5.591], [1.272, 7.04, 7.819], [3.528, 8.454, 16.844], [5.799, 8.831, 5.664], [4.19, 10.169, 10.53], [2.869, 7.014, 5.637], [2.742, 1.284, 12.027], [7.788, 0.97, 8.714], [6.238, 1.427, 8.503], [0.658, 9.84, 6.087], [8.634, 4.625, 9.975], [2.009, 0.063, 5.533], [9.68, 6.786, 9.205], [0.725, 9.852, 7.696], [8.111, 0.497, 10.224], [5.617, 10.327, 15.819], [3.978, 0.544, 7.32], [3.627, 3.347, 5.945], [5.993, 1.728, 13.063], [1.75, 0.553, 9.76], [5.976, 8.555, 7.257], [4.214, 4.76, 5.346], [7.401, 4.099, 7.456], [9.498, 6.38, 14.68], [5.499, 7.93, 14.442], [3.905, 2.014, 9.594], [8.811, 4.214, 11.576], [0.602, 5.999, 8.841], [8.677, 1.041, 11.65], [7.431, 4.846, 12.219], [1.35, 9.61, 9.152], [9.914, 4.641, 12.71], [4.566, 9.791, 5.182], [4.319, 6.324, 5.842], [2.667, 9.855, 14.004], [1.169, 6.262, 10.356], [6.729, 4.385, 22.37], [9.316, 2.632, 23.469], [4.066, 9.634, 23.461], [2.478, 1.346, 18.73], [9.318, 9.632, 23.466], [8.169, 0.885, 23.894], [5.32, 6.133, 21.886], [2.598, 6.134, 22.081], [1.482, 4.385, 22.373], [5.302, 6.33, 19.614], [4.978, 0.457, 13.013], [10.188, 2.835, 19.731], [9.315, 6.131, 23.468], [5.36, 4.388, 23.845], [3.267, 0.821, 16.957], [4.575, 3.828, 16.325], [0.109, 7.887, 23.835], [4.07, 0.679, 19.77], [7.609, 8.451, 15.912], [1.482, 7.885, 22.365], [0.962, 6.421, 17.968], [8.168, 4.385, 23.897], [9.49, 7.801, 19.349], [0.109, 4.38, 23.842], [3.026, 6.054, 15.3], [1.256, 0.875, 20.256], [2.492, 7.709, 18.562], [7.29, 10.329, 14.732], [6.271, 9.492, 18.115], [6.731, 7.88, 22.366], [8.487, 0.801, 15.855], [2.595, 2.637, 22.085], [6.56, 0.893, 20.209], [3.551, 5.942, 18.538], [8.277, 8.991, 13.552], [0.071, 2.627, 21.887], [5.248, 2.537, 19.694], [7.85, 6.131, 22.075], [6.498, 7.854, 20.308], [5.316, 2.643, 21.885], [6.732, 0.885, 22.367], [2.595, 9.635, 22.073], [10.472, 9.639, 19.659], [5.358, 0.886, 23.834], [4.797, 1.857, 16.065], [5.357, 9.603, 19.859], [8.169, 7.878, 23.894], [8.755, 5.774, 17.425], [7.844, 2.636, 22.08], [2.919, 7.888, 23.892], [9.113, 4.487, 19.852], [4.066, 2.636, 23.471], [1.331, 7.893, 20.252], [1.48, 0.884, 22.367], [1.552, 9.649, 18.204], [2.919, 0.883, 23.892], [0.933, 2.599, 18.061], [0.068, 9.636, 21.881], [5.36, 7.885, 23.838], [2.081, 9.822, 16.02], [5.609, 8.289, 16.543], [2.918, 4.388, 23.902], [4.067, 6.135, 23.471], [10.378, 5.993, 19.776], [5.318, 9.63, 21.878], [6.018, 6.632, 17.739], [9.453, 9.781, 17.852], [6.034, 4.423, 19.958], [0.074, 6.13, 21.888], [1.13, 4.361, 20.263], [0.109, 0.88, 23.841], [7.842, 9.632, 22.084], [0.573, 8.592, 15.498], [2.697, 4.78, 16.745], [10.471, 9.078, 13.296], [7.853, 0.71, 18.157], [3.472, 1.857, 14.529], [8.786, 3.838, 15.083], [9.29, 0.896, 19.828], [7.172, 4.568, 16.911], [7.471, 6.969, 13.848], [0.753, 4.275, 15.153], [0.847, 0.82, 15.513], [6.294, 2.023, 14.621], [3.855, 6.93, 13.44], [6.071, 2.204, 17.819], [9.542, 7.693, 16.944], [3.245, 8.004, 11.703], [7.398, 0.92, 12.727], [9.802, 7.423, 12.02], [6.702, 5.618, 15.187], [3.534, 3.032, 18.864], [4.038, 8.098, 19.761], [9.924, 0.346, 12.309], [10.196, 2.357, 16.104]]}, "structure_after_r2SCAN": {"cell_angstrom": [10.5, 10.5, 29.0], "elements": "Si O Si O O Si Si O Si O O O O Si O Si O O O O Si O Si O O Si Si Si O O O O Si O O Si O O O Si O O O Si O Si O O O O O O O Si Si O O O O O O O Si Si Si O Si O O Si O O Hf Hf Hf Hf Hf O O O Hf Hf O Hf Hf O O O O O O Hf O O O O O O Hf Hf O Hf O O O O O O Hf O O O Hf O Hf O Hf Hf O O O O O Hf O Hf O O O O O Hf Hf O Hf Hf O O O O O O O O O Ce Eu Ce O O O Ce Ce O O O Eu O Ce O O O O O O O Ce", "tags": "11110010100100000000010111100001010100101010001010110011000111111111001122212222211122112112121211111212111212122212112122121212122112212111212211111111111111111111111", "positions_angstrom": [[7.274, 4.831, 8.95], [4.973, 5.623, 12.111], [3.235, 0.759, 13.334], [8.558, 2.594, 17.631], [0.617, 8.298, 5.59], [5.634, 7.336, 8.27], [5.849, 4.448, 11.505], [6.863, 6.361, 8.72], [10.129, 7.364, 10.406], [8.092, 10.269, 7.666], [0.619, 5.64, 5.725], [5.009, 7.85, 9.664], [3.835, 1.949, 5.099], [0.667, 4.243, 6.556], [4.625, 6.351, 7.444], [8.202, 0.136, 6.072], [4.425, 3.103, 7.341], [7.179, 9.641, 5.26], [0.771, 4.534, 8.154], [8.822, 2.155, 8.3], [4.677, 1.736, 8.179], [6.069, 4.241, 9.903], [8.435, 2.931, 6.933], [2.602, 8.674, 9.119], [5.442, 2.975, 12.052], [9.703, 4.814, 14.272], [3.073, 0.91, 10.46], [1.352, 7.004, 6.186], [7.817, 1.752, 5.949], [5.42, 7.312, 5.098], [9.778, 3.491, 6.233], [0.213, 8.894, 10.221], [3.579, 0.453, 5.742], [8.732, 2.638, 11.41], [2.006, 3.444, 6.123], [3.706, 8.579, 10.306], [9.753, 10.49, 5.591], [1.272, 7.04, 7.819], [3.277, 8.351, 16.624], [5.799, 8.831, 5.664], [4.092, 10.146, 10.545], [2.869, 7.014, 5.637], [2.658, 1.369, 11.95], [7.788, 0.97, 8.714], [6.238, 1.427, 8.503], [0.658, 9.84, 6.087], [8.625, 4.668, 9.913], [2.009, 0.063, 5.533], [9.574, 6.815, 8.952], [0.725, 9.852, 7.696], [8.074, 0.454, 10.215], [5.369, 10.304, 15.694], [3.978, 0.544, 7.32], [3.627, 3.347, 5.945], [5.846, 1.79, 13.018], [1.661, 0.528, 9.766], [5.976, 8.555, 7.257], [4.214, 4.76, 5.346], [7.401, 4.099, 7.456], [9.249, 6.374, 14.494], [5.265, 7.936, 14.245], [3.869, 1.991, 9.569], [8.755, 4.222, 11.493], [0.528, 6.002, 8.786], [8.558, 1.069, 11.639], [7.35, 4.816, 12.124], [1.272, 9.582, 9.167], [9.857, 4.64, 12.61], [4.566, 9.791, 5.182], [4.319, 6.324, 5.842], [2.52, 9.888, 13.87], [0.904, 6.249, 10.354], [6.391, 4.311, 22.093], [8.978, 2.558, 23.191], [3.728, 9.56, 23.184], [2.17, 1.229, 18.468], [8.98, 9.558, 23.189], [7.831, 0.812, 23.617], [4.982, 6.059, 21.608], [2.26, 6.06, 21.804], [1.144, 4.311, 22.095], [4.99, 6.261, 19.387], [4.853, 0.492, 12.994], [9.885, 2.734, 19.464], [8.977, 6.057, 23.191], [5.022, 4.314, 23.568], [3.015, 0.723, 16.731], [4.449, 3.801, 16.228], [-0.228, 7.813, 23.557], [3.753, 0.619, 19.526], [7.331, 8.404, 15.708], [1.144, 7.812, 22.088], [0.645, 6.346, 17.737], [7.83, 4.311, 23.619], [9.189, 7.717, 19.105], [-0.229, 4.306, 23.565], [2.75, 5.911, 15.248], [0.936, 0.803, 19.987], [2.185, 7.613, 18.319], [6.991, 10.227, 14.541], [5.988, 9.375, 17.912], [6.393, 7.806, 22.089], [8.218, 0.687, 15.625], [2.257, 2.563, 21.807], [6.233, 0.806, 19.954], [3.225, 5.842, 18.37], [8.026, 8.952, 13.355], [-0.267, 2.553, 21.609], [4.936, 2.448, 19.459], [7.512, 6.057, 21.797], [6.166, 7.784, 20.047], [4.979, 2.569, 21.608], [6.395, 0.811, 22.089], [2.257, 9.562, 21.796], [10.194, 9.553, 19.414], [5.02, 0.812, 23.556], [4.574, 1.789, 15.962], [5.019, 9.526, 19.613], [7.831, 7.804, 23.617], [8.431, 5.69, 17.215], [7.507, 2.563, 21.803], [2.581, 7.815, 23.614], [8.794, 4.372, 19.604], [3.728, 2.562, 23.194], [1.023, 7.835, 19.984], [1.142, 0.811, 22.09], [1.298, 9.561, 17.968], [2.581, 0.809, 23.615], [0.662, 2.5, 17.802], [-0.27, 9.562, 21.604], [5.022, 7.811, 23.56], [1.858, 9.725, 15.816], [5.345, 8.214, 16.358], [2.58, 4.314, 23.624], [3.73, 6.062, 23.193], [10.033, 5.886, 19.524], [4.98, 9.557, 21.601], [5.695, 6.531, 17.498], [9.213, 9.688, 17.61], [5.693, 4.344, 19.695], [-0.263, 6.056, 21.61], [0.807, 4.289, 19.965], [-0.229, 0.806, 23.563], [7.504, 9.558, 21.807], [0.389, 8.47, 15.282], [2.434, 4.592, 16.683], [10.274, 8.965, 13.101], [7.557, 0.597, 17.928], [3.275, 1.935, 14.423], [8.531, 3.81, 14.852], [8.986, 0.796, 19.583], [6.841, 4.485, 16.654], [7.214, 6.941, 13.57], [0.491, 4.238, 15.088], [0.595, 0.699, 15.363], [6.087, 2.093, 14.579], [3.62, 6.771, 13.37], [5.83, 2.12, 17.646], [9.266, 7.621, 16.728], [3.098, 7.946, 11.636], [7.247, 0.98, 12.667], [9.341, 7.351, 11.774], [6.426, 5.609, 14.929], [3.249, 2.92, 18.53], [3.724, 8.022, 19.498], [9.794, 0.412, 12.358], [9.896, 2.252, 15.861]]}, "run_times": ["melt and quench of 2 cells with the learned potential PET-MAD, 64 runs (167 atoms): 2,068 to 5,262 s each on 4 vCPUs (AMD EPYC, Intel Xeon).", "r²SCAN relaxation in VASP, 128 runs (167 atoms): 1,281 to 13,931 s each on 16 vCPUs (AMD EPYC, Intel Xeon).", "HSE06 single point in VASP, 4 runs (167 atoms): 1,666 to 3,541 s each on 16 vCPUs (AMD EPYC, Intel Xeon)."]}